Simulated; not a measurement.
{"formula": "AgCoF3", "space_group": "R-3c", "property": "orbital make-up of the electronic states", "method": {"name": "r²SCAN+U (U = 2.3 eV on Co), with Löwdin's projections of the states", "program": "our DFT code", "known_error": "In our tests on eleven compounds of Cr to Ni, VASP's U, which acts on other orbitals than our DFT code's, gave the d states 1 to 9 points more of the valence edge, in one made the lowest empty state another band's, and moved the d states' centre up by up to 0.4 eV and the anion's p down by up to 0.6 in the five where those were compared, while another choice of orbitals often changes a share by 10 to 60% of itself."}, "notes": ["Our DFT code projects the states on free atoms' orbitals, made orthogonal by Löwdin's method, and our own script averages over energy, so counts and shares are approximate.", "A shell's centre is the mean energy of the middle 80% of its filled states, over all its element's atoms, and its marks are the means around their 10% and 90% points. Its count includes its share of the bonds, so a formally empty shell has one too.", "What a shell has below the lowest energy that is counted, as in the 2s bands of N, O and F, is left out, so its count can be short.", "Energies are from the valence-band top, and states are counted down to −12 eV. A shell may have gaps between its marks, so its centre is a mean and needn't be a level. Weight in a distant band can pull a mark far out, and the centre too.", "The U lowers the filled states of the shell that it acts on and raises the empty ones, so these figures depend on its size.", "The shares of the highest filled and the lowest empty state are means over any states that are degenerate with them. Those within 0.3 eV can differ, since a flatter band nearby can outweigh that state.", "The remaining notes are on the crystal's structure and ground state.", "In our tests on five chlorides and bromides, the gap in r²SCAN with a U was up to 1.5 eV too narrow. We have tested no fluoride, whose gap may be several eV too narrow.", "r²SCAN+U can choose the wrong magnetic order, or give one to a crystal that really has none."], "caution": "Some of these results are doubtful; see the notes after them.", "values": {"filled_shells": {"Ag 4d": {"electrons_per_atom": 10.0, "centre_eV": -0.88, "lower_mark_eV": -2.5, "upper_mark_eV": -0.6}, "Co 3d": {"electrons_per_atom": 7.1, "centre_eV": -2.25, "lower_mark_eV": -5.6, "upper_mark_eV": -0.2}, "F 2p": {"electrons_per_atom": 5.7, "centre_eV": -4.16, "lower_mark_eV": -5.8, "upper_mark_eV": -1.7}}, "shares_within_0.3_eV_of_the_valence_band_top_percent": {"Co 3d": 72, "F 2p": 15, "Ag 4d": 12, "the rest": 1}, "shares_within_0.3_eV_of_the_conduction_band_bottom_percent": {"F 2p": 3, "Ag 4d": 1, "the rest": 96}, "shares_of_the_highest_filled_state_percent": {"Co 3d": 66, "F 2p": 21, "Ag 4d": 13}, "shares_of_the_lowest_empty_state_percent": {"Ag 4d": 1, "F 2p": 1, "the rest": 98}}, "structure": {"cell": {"a": 5.689, "c": 13.441}, "sites": [["Ag", "6a", 0, 0, 0.25], ["Co", "6b", 0, 0, 0], ["F", "18e", 0.4185, 0, 0.25]], "relaxed_in": "r²SCAN+U (U = 2.3 eV on Co)", "starting_structure": "a calculated one from the Alexandria database"}, "ground_state": {"method": "r²SCAN+U", "program": "our DFT code", "energy_above_hull_meV_per_atom": 0, "magnetic_order": "antiferromagnetic"}, "notes_on_the_results": {"notes": ["The rest of the states lies in shells that aren't named, such as most elements' outer s, or in no orbital, as between the atoms. At the conduction-band bottom it is so large that the named shells are a poor description. Most metals' empty p shells aren't projected on, so their neighbours' counts and shares take in part of that weight.", "The remaining notes are on the crystal's structure and ground state.", "The electrons with a U may settle in several states, and this is the lowest that a search found in this cell."]}, "run_times": {"this_property": ["Our DFT code, r²SCAN+U single point with density of states (10 atoms, 6×6×6 k-mesh, 12×12×12 k-mesh for the density of states, spin-polarised): 30 s on 16 vCPUs (AMD EPYC)."]}}